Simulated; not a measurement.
{"defect": "a dangling bond on N, backed by three Ga", "passivant": "F", "place": "1.0 Å into the Al₀.₂₅Ga₀.₇₅N from interface 2, the N face, (000-1), of Al₀.₂₅Ga₀.₇₅N under Si₃N₄", "stack": "Si₃N₄ on the polar faces of Al₀.₂₅Ga₀.₇₅N", "series": ["one dangling bond's passivants (at H174, a dangling bond on N, backed by three Ga) in a stack of Si₃N₄ on the polar faces of Al₀.₂₅Ga₀.₇₅N, by the passivant", "F on the dangling bonds in a stack of Si₃N₄ on the polar faces of Al₀.₂₅Ga₀.₇₅N", "F, at the dangling bond that H174 leaves in a stack of Si₃N₄ on the polar faces of Al₀.₂₅Ga₀.₇₅N, and in stacks of the same bonding, by the channel's share of Al"], "model": "The clean cell has 292 atoms and is 11.5 × 11.5 Å in the plane. It repeats 12 Å of Al₀.₂₅Ga₀.₇₅N and 11 Å of amorphous Si₃N₄, with no vacuum. In the plane the Al₀.₂₅Ga₀.₇₅N has r²SCAN's lattice constant of GaN (a = 3.184 Å). About a quarter of each plane's cations are Al, at random, but its band edges are an ordered alloy's. The film is one small network of about 3.0 g/cm³, which stands in for the glass. 10% of its atoms are H, which its band edges and permittivity leave out. Interface 1 has ten Ga–N and three Al–N bonds to the film. Interface 2 has seven N–Si bonds to the film, with three threefold N atoms left unbonded to it. Both faces' bonding was chosen by counting electrons, to fill every bond and to offset the crystal's polarisation. In r²SCAN the highest filled level, which lies mostly on N in the film, is 0.5 eV over the channel's valence edge. The cell has one twofold N atom, five fourfold N atoms and one fivefold Si atom. The cell has the bonds of a model of Si₃N₄ on the polar faces of GaN. That is one of 48 networks that were annealed by switching bonds under a model of springs, with 21 H atoms on chosen sorts of site. The learned potential PET-MAD relaxed the lowest, and r²SCAN chose among eight for a low energy, a clean gap, a small field in the channel and a usual density. The cell was aged until 47 anneals and pushes with PET-MAD proposed nothing that r²SCAN put 0.01 eV lower. r²SCAN then relaxed its atoms and its period. A real interface has many local structures, and this is only one.", "method": "Plane-wave PAW DFT in our DFT code, with waves that fade out about a cutoff of 510 eV and end at 561, the one k-point (¼, ¼, ¼) and 0.01 eV of Gaussian smearing. The meta-GGA r²SCAN and the screened hybrid HSE06 each relaxed all the atoms, at a fixed lattice. The learned potential PET-MAD, which knows no charge, relaxed 12 starts of the bare defect and 40 with the passivant, and proposed their forms. Rough neutral single points, and then the relaxed states' orbitals, suggested which charges could be stable with the Fermi level between about 0.0 and 4.9 eV on HSE06's scale below. No charge past ±4 was tried, nor past ±2 in a cell that differs from the clean one only by an O atom or an added H. r²SCAN relaxed the likeliest forms, and any that were built by rule, with the charge +1, 0 or −1 when bare and 0, −1, −2, −3 or −4 with the passivant. In each charge that the passivated one held, it also relaxed any new form among the lowest two that another learned potential found from those forms and 32 or more distortions. For the passivated defect that search had two rounds, whose starts and forms are counted together, repeats included. The second had more and other distortions, and handed up to twice as many forms to r²SCAN. HSE06 relaxed the lowest of them, and further starts. Each charge's lowest state was then solved again with a free spin and a search for lower electronic states. A charge counts only if it stays at the defect, and its periodic images are removed by this study's own solution of Komsa and Pasquarello's model for layered dielectrics. The single points are only of the charges that HSE06 holds. So small a cell can't show a shallow level. A layer's band edges are calculated apart, in the same functional on a k-mesh, and lined up by the potential at its inner atoms. They are the bulk material's, and lack a thin layer's confinement, though a monolayer's are those of the lone sheet. A crystal's have r²SCAN's shift from spin–orbit coupling, which nothing else has, and a glass's lie in the tails of its bands. No energy has vibrations or temperature.", "known_errors": "Against 10 measured activation energies of H₂'s reaction with dangling bonds and of the H's loss, with zero-point terms, HSE06 was 0.35 eV off on average (16% of their size). That missed our marks, but beat predicting no change between like cases. The others' mean misses were: HISS 0.36 eV (17%), r²SCAN 0.39 eV (18%). At the Si and Ge of a channel, its barriers counted from H₂ in the gas were on average 0.33 eV too low (21%), and its energies to free an H atom 0.48 eV too high (18%). Some of the measured barriers count from H₂ dissolved in the oxide, which could move that first error by 0.1 eV (6%) either way. Those are all in Si, SiGe, SiC or SiO₂, and no other material's, passivant's or step's energy was checked. r²SCAN's anharmonic X–H stretches were on average 2.6% from 12 measured ones, some of them on free surfaces. That failed our check, as it did no better between like cases than predicting no change. Against 10 measured levels of dangling bonds at Si and SiC under SiO₂, HSE06 was 0.58 eV off on average (28% of the gap). That failed our check, as it did no better between like cases than predicting no change. On Si its +1/0 levels were on average 0.31 eV too low (28%), and its 0/−1 levels 0.13 eV too high (12%). On SiC those of a C adatom over a second-layer C, which may not be the measured centre, were 2.01 eV too high (62%). On the hollow site, which was tried afterwards, its +1/0 level was 0.43 eV too low (13%), and its 0/−1 level 0.92 eV too high (28%). Against 46 measured levels of main-group defects in bulk crystals, placed in the middle of such stacks' channels, HSE06 gave a value for 43, and was 0.13 eV off on average (7% of the gap). That missed our marks, but beat predicting no change between like cases. Against 24 measured levels of transition metals placed likewise, HSE06 was 0.18 eV off on average (13% of the gap). That passed our check. Against 9 measured levels in insulators, which are less surely assigned, HSE06 gave a value for 7, and was 0.54 eV off on average (8% of the insulator's calculated gap), mostly too low. That missed our marks, but beat predicting no change between like cases. Against 36 measured valence offsets at insulators, HSE06 was 0.73 eV off on average (36% of their size), mostly too low. That missed our marks, but beat predicting no change between like cases. HSE06's isotropic hyperfine couplings were a median of 22% from 9 measured ones. That missed our marks, but beat predicting no change between like cases. This stack's HSE06 barrier for holes from Al₀.₂₅Ga₀.₇₅N into amorphous Si₃N₄, at its (0001) face, is 0.83 eV (19% of the latter layer's calculated gap) under one laboratory's measurement. This stack's HSE06 barrier for electrons from Al₀.₂₅Ga₀.₇₅N into amorphous Si₃N₄, at its (0001) face, is 0.70 eV (94%) over one laboratory's measurement. At the nitride's K centre (a dangling bond on Si with three N behind it), HSE06 had the neutral's spin on that Si, as measured, at 6 of 6 sites, and the measured negative U at 2 of 6 sites (with no value at 1). The mean of its two levels was 1.22 eV too low (27% of the gap). This is no independent check. A 4×4 k-mesh moved r²SCAN's formation energies of seven defects by up to 0.03 eV (about 1%) in a stack on Si that is 12 Å wide, and a Si vacancy's by 0.18 eV (about 5%) in one of 11 Å. The search for forms had one round unless the method says two, and it can miss a lower one, above all in a glass. After one round, a harder search put some charge over 0.1 eV lower in r²SCAN in 18 of 70 random defects, by 0.55 eV on average (19% of those formation energies) and up to 1.3. After two, a third round did so in 8 of 50 others, by 0.47 eV on average (23% of those formation energies) and up to 1.0. A state with fewer than two unpaired electrons had our DFT code's light search for lower electronic states, and its standard one lowered none of 180 such states. In 139 defects, VASP's r²SCAN levels on the same structures differed by 0.02 eV on average (0.8% of the first layer's HSE06 gap). In 73 cases drawn at random, a wider search from another seed found a passivated form over 0.1 eV lower in r²SCAN for 21, by up to 3.44 eV (74% of its binding energy). In 69 cases, VASP's r²SCAN binding energy on the same structures differed by 0.03 eV on average (0.5%).", "notes": ["The stack was built round an H atom at this site, so a larger passivant may have less room than one that was there as the insulator grew.", "In each charge the search preferred forms in which the passivant stays as a cap on that atom. One with other bonds can be lower.", "In HSE06's charge −1 the passivant has left the defect's own atoms, and bonds to Si230.", "In HSE06's charge −2 the passivant has left the defect's own atoms, and bonds to Si230.", "The lone interstitial: In HSE06's charge −1 it brings the new bonds Al50–F293, Al51–F293 and Al56–F293. Charge +3 and +2 is lower in part of the gap, with holes in a new bond between two of the stack's anions beside the F.", "Where a charge has rebonded, that goes into its binding and reaction energies too.", "In HSE06 the valence band of amorphous Si₃N₄ reaches into the gap of Al₀.₂₅Ga₀.₇₅N, to 0.48 eV, so a level or a Fermi level under that lies in that band.", "With the passivant: In HSE06's charge −1 and −2 every held start rebonded, so that the defect left the site at which it was made, or spread into the glass. A level to a charge that stayed includes that rearrangement, which needn't be undone when the carrier returns.", "With the passivant: In r²SCAN charge 0 lies 0.79 eV lower, by its relaxation alone, once the defect has moved to a site nearby, which isn't counted here.", "With the passivant: In charge −1 it lies 0.0 Å into the amorphous Si₃N₄ from interface 2, the N face, (000-1), of Al₀.₂₅Ga₀.₇₅N under Si₃N₄.", "With the passivant: In charge −2 it lies 0.0 Å into the Al₀.₂₅Ga₀.₇₅N from interface 2, the N face, (000-1), of Al₀.₂₅Ga₀.₇₅N under Si₃N₄."], "conventions": "Edges, levels and orbitals count from each functional's own valence edge of Al₀.₂₅Ga₀.₇₅N, where that layer comes nearest to the bare defect, though a lone interstitial inside that layer counts from the edge at its own place. A built-in field makes that edge vary with depth, which moves any energy that changes the charge. A binding energy is what it takes to remove the passivant, and a reaction energy is negative where passivation gives energy off. An energy at an edge or at mid-gap has the Fermi level there in Al₀.₂₅Ga₀.₇₅N, and each defect in its lowest held charge. Atoms keep their numbers in the clean stack, added ones follow those, and z runs across the layers. Each near atom is at its periodic image nearest the defect, so a bond may cross the cell's edge. An IAO charge is an atom's charge in our DFT code's intrinsic atomic orbitals.", "band_edges_eV": {"HSE06": {"Al₀.₂₅Ga₀.₇₅N": {"valence": 0.0, "conduction": 3.72}, "amorphous Si₃N₄": {"valence": 0.48, "conduction": 4.92}}, "HISS": {"Al₀.₂₅Ga₀.₇₅N": {"valence": 0.0, "conduction": 4.6}, "amorphous Si₃N₄": {"valence": 0.43, "conduction": 5.71}}, "TASK": {"Al₀.₂₅Ga₀.₇₅N": {"valence": 0.0, "conduction": 3.68}, "amorphous Si₃N₄": {"valence": 0.56, "conduction": 5.07}}, "r²SCAN": {"Al₀.₂₅Ga₀.₇₅N": {"valence": 0.0, "conduction": 2.9}, "amorphous Si₃N₄": {"valence": 0.56, "conduction": 4.12}}, "G₀W₀ from HSE06, in the bulk crystal, on HSE06's scale, with no like correction to the defect's levels": {"known_error": "G₀W₀'s edges aren't shown to be better than the hybrids'. It has no vertex terms or vibrations, its gap of Si is 1.41 eV, or 26% over the 1.12 measured at room temperature, and a start from r²SCAN made seven crystals' gaps 6 to 15% narrower.", "Al₀.₂₅Ga₀.₇₅N": {"valence": -0.83, "conduction": 3.66}}}, "binding_energy_eV": {"against a free F atom": {"with both in charge 0": {"HSE06": 2.02, "HISS": 1.97, "r²SCAN": 2.1}, "with both in charge −1": {"HSE06": 2.38, "HISS": 2.43, "r²SCAN": 2.76}, "at the valence edge": {"HSE06": 2.02, "HISS": 1.97, "r²SCAN": 2.1}, "at mid-gap": {"HSE06": 2.38, "HISS": 2.43, "r²SCAN": 2.76}, "at the conduction edge": {"HSE06": 4.05, "HISS": 4.5, "r²SCAN": 4.08}}, "against interstitial F, as found at one place 6.0 Å into the Al₀.₂₅Ga₀.₇₅N": {"at the valence edge, with that as the fluoride ion": {"HSE06": 2.75, "r²SCAN": 1.98}, "at mid-gap, with that as the fluoride ion": {"HSE06": 1.25, "r²SCAN": 1.18}, "at the valence edge, with that in its lowest charge, which in HSE06 is +3": {"HSE06": -1.77, "r²SCAN": -0.29}}}, "reaction_energy_at_mid-gap_eV": {"exchanging atoms with F₂ molecules": {"HSE06": -1.6, "HISS": -1.78, "r²SCAN": -1.9}, "from HF, giving off 1/2 H₂": {"HSE06": 1.3, "HISS": 1.26, "r²SCAN": 0.91}}, "effect on the gap of Al₀.₂₅Ga₀.₇₅N": {"bare, it has a deep level in the gap; with the passivant, it has a deep level in the gap, with a charge that has rebonded": ["HSE06", "HISS", "TASK", "r²SCAN"]}, "lowest_held_charges_as_the_Fermi_level_rises_through_that_gap": {"bare": {"HSE06": ["0", "−1"], "HISS": ["0", "−1"], "TASK": ["0", "−1"], "r²SCAN": ["0", "−1"]}, "passivated": {"HSE06": ["0", "−1", "−2"], "HISS": ["0", "−1", "−2"], "TASK": ["0", "−1", "−2"], "r²SCAN": ["0", "−1", "−2"]}}, "charge_transition_levels_eV": {"bare": {"0/−1": {"HSE06": 1.59, "HISS": 2.01, "TASK": 1.12, "r²SCAN": 1.13}}, "passivated": {"0/−1": {"HSE06": 1.23, "HISS": 1.55, "TASK": 0.42, "r²SCAN": 0.47}, "−1/−2": {"HSE06": 2.05, "HISS": 2.53, "TASK": 1.59, "r²SCAN": 1.58}}}, "agreement_of_the_functionals": {"spread_of_the_binding_energy_at_mid-gap": "0.38 eV, or 16% of HSE06's binding energy", "all_give_the_reaction_with_the_elements_one_sign": true}, "bare_at_mid-gap_in_HSE06": [{"charge": "−1", "net_spin_moment_mu_B": 0, "atoms": [{"atom": "N13", "bonds_angstrom": {"Ga26": 1.843, "Ga27": 1.845, "Ga29": 1.855}, "bond_angles_degrees": [112.0, 114.2, 116.3], "iao_charge": -0.93, "iao_charge_in_the_clean_stack": -0.83}], "largest_move_of_a_host_atom_angstrom": {"within 5 Å": 0.16, "beyond": 0.1}, "localised_orbitals": [{"eV": 1.18, "spin": "both", "filling": 1.0, "share_on_the_near_atoms": 0.87, "largest_shares": {"N13": 0.51, "N173": 0.13}}], "included_correction_for_periodic_images_eV": 0.11}], "passivated_in_HSE06": [{"charge": "0", "net_spin_moment_mu_B": 0, "atoms": [{"atom": "F293", "bonds_angstrom": {"N13": 1.448}, "iao_charge": -0.21}, {"atom": "N13", "bonds_angstrom": {"F293": 1.448, "Ga27": 1.957, "Ga26": 1.965, "Ga29": 2.0}, "bond_angles_degrees": [94.1, 96.7, 114.2, 114.2, 114.7, 120.4], "iao_charge": -0.4, "iao_charge_in_the_clean_stack": -0.83}], "new_bonds_angstrom": {"N13–F293": 1.45}, "largest_move_of_a_host_atom_angstrom": {"within 5 Å": 0.3, "beyond": 0.19}, "localised_orbitals": [{"eV": 5.04, "spin": "both", "filling": 0.0, "share_on_the_near_atoms": 0.52, "largest_shares": {"N13": 0.2, "F293": 0.13, "N44": 0.04, "Si221": 0.04}}], "included_correction_for_periodic_images_eV": 0.0}, {"charge": "−1", "net_spin_moment_mu_B": 1, "atoms": [{"atom": "F293", "bonds_angstrom": {"Si230": 1.704}, "iao_charge": -0.56}, {"atom": "N13", "bonds_angstrom": {"Ga27": 1.908, "Ga29": 1.91, "Ga26": 1.914}, "bond_angles_degrees": [113.6, 119.3, 120.4], "iao_charge": -0.58, "iao_charge_in_the_clean_stack": -0.83}], "new_bonds_angstrom": {"Si230–F293": 1.7}, "largest_move_of_a_host_atom_angstrom": {"within 5 Å": 0.48, "beyond": 0.34}, "hirshfeld_spins": {"N13": 0.73}, "hyperfine_couplings_MHz": [{"atom": "F293", "isotope": "F-19", "isotropic": 145.7, "principal_values": [54.9, 55.6, 326.8]}, {"atom": "N13", "isotope": "N-14", "isotropic": 40.9, "principal_values": [0.9, 0.9, 120.8]}, {"atom": "Ga27", "isotope": "Ga-69", "isotropic": -104.5, "principal_values": [-107.6, -104.9, -101.0]}, {"atom": "N44", "isotope": "N-14", "isotropic": 9.3, "principal_values": [6.4, 6.5, 15.1]}], "localised_orbitals": [{"eV": 2.79, "spin": "down", "filling": 0.0, "share_on_the_near_atoms": 0.93, "largest_shares": {"N13": 0.65}}], "included_correction_for_periodic_images_eV": 0.09, "near_atoms_angstrom": {"N13": [0.41, 0.1, 0.83], "F293": [-0.36, -0.04, -1.48], "Ga26": [-0.12, -1.71, 1.14], "Ga27": [-0.96, 1.38, 1.2], "Ga29": [2.24, 0.62, 1.0], "Si230": [0.87, 0.4, -2.57], "H163": [-2.65, 0.82, -0.43], "N246": [1.93, -1.0, -1.83], "N11": [-2.7, 0.79, 0.59], "N8": [-1.86, -2.22, 0.46], "N173": [0.81, 2.07, -2.06], "H168": [-2.42, -0.96, -1.7], "N10": [1.22, -2.85, 0.38], "Si219": [1.3, -2.59, -1.4], "Si167": [-1.91, -2.27, -1.31], "N248": [-0.32, -2.73, -2.05], "N41": [-0.13, -1.72, 3.08], "Ga58": [0.38, 0.09, 3.65], "N44": [2.16, 0.6, 2.99]}}, {"charge": "−2", "net_spin_moment_mu_B": 0, "atoms": [{"atom": "F293", "bonds_angstrom": {"Si230": 1.667}, "iao_charge": -0.58}, {"atom": "N13", "bonds_angstrom": {"Ga27": 1.834, "Ga26": 1.836, "Ga29": 1.839}, "bond_angles_degrees": [115.8, 120.4, 122.1], "iao_charge": -0.93, "iao_charge_in_the_clean_stack": -0.83}], "new_bonds_angstrom": {"Si230–F293": 1.67}, "largest_move_of_a_host_atom_angstrom": {"within 5 Å": 0.52, "beyond": 0.3}, "localised_orbitals": [{"eV": 1.34, "spin": "both", "filling": 1.0, "share_on_the_near_atoms": 0.7, "largest_shares": {"N173": 0.27, "N13": 0.23, "N260": 0.05}}, {"eV": 1.51, "spin": "both", "filling": 1.0, "share_on_the_near_atoms": 0.78, "largest_shares": {"N13": 0.32, "N173": 0.29}}], "included_correction_for_periodic_images_eV": 0.39}], "charges_tried_and_not_held_with_the_passivant": {"r²SCAN": {"−3": "the charge or a change of bonds went elsewhere in the stack", "−4": "the charge or a change of bonds went elsewhere in the stack"}}, "run_times": ["r²SCAN relaxation in our DFT code, 24 runs (291 to 293 atoms): 58 to 976 s each on 16 vCPUs (AMD EPYC, AMD EPYC 9755, Intel Xeon, Intel Xeon 6975P-C).", "search of the defect's forms with the learned potential PET-MAD, 5 runs (291 to 293 atoms): 196 to 490 s each on 16 vCPUs (AMD EPYC, Intel Xeon).", "r²SCAN single point with a search for lower states in our DFT code, 6 runs (291 to 293 atoms): 117 to 233 s each on 16 vCPUs (AMD EPYC, Intel Xeon 6975P-C).", "r²SCAN rough single points on the proposed forms in our DFT code, 7 runs (291 to 293 atoms): 67 to 220 s each on 16 vCPUs (AMD EPYC, Intel Xeon, Intel Xeon 6975P-C).", "HSE06 relaxation in our DFT code, 7 runs (292 to 293 atoms): 284 to 1,386 s each on 16 vCPUs (AMD EPYC, Intel Xeon, Intel Xeon 6975P-C).", "HSE06 single point with a search for lower states in our DFT code, 4 runs (291 to 292 atoms): 35 to 147 s each on one H200.", "HSE06 relaxation in our DFT code, 3 runs (291 atoms): 16 to 37 s each on one H200.", "HISS single point with a search for lower states in our DFT code, 3 runs (291 to 292 atoms): 56 to 61 s each on one H200.", "TASK single point with a search for lower states in our DFT code, 3 runs (291 to 292 atoms): 129 to 271 s each on 16 vCPUs (AMD EPYC).", "r²SCAN relaxation in our DFT code, 9 runs (292 atoms): 12 to 27 s each on one H100.", "relaxations with a learned potential, and not DFT, 12 runs (292 to 293 atoms): 6 to 16 s each on one shared H100.", "r²SCAN single point with a search for lower states in our DFT code, 3 runs (292 atoms): 12 to 18 s each on one H100.", "HSE06 relaxation in our DFT code, 3 runs (292 atoms): 16 to 36 s each on one H100.", "HSE06 single point with a search for lower states in our DFT code, 3 runs (292 atoms): 37 to 44 s each on one H100.", "HISS single point with a search for lower states in our DFT code, 3 runs (292 atoms): 52 to 59 s each on one H100.", "TASK single point with a search for lower states in our DFT code, 3 runs (292 atoms): 13 to 18 s each on one H100.", "HSE06 relaxation in our DFT code, 3 runs (293 atoms): 453 to 907 s each on 32 vCPUs (AMD EPYC, Intel Xeon).", "HSE06 single point with a search for lower states in our DFT code, 5 runs (293 atoms): 852 to 3,344 s each on 32 vCPUs (AMD EPYC, Intel Xeon)."]}